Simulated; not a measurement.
{"material": "amorphous Al₆₂Y₁₅Zr₁₃La₁₀ oxide", "family": "amorphous high-κ oxides", "design": {"base": "Al", "second": "La", "second_percent": 10, "third": "Y", "third_percent": 15, "fourth": "Zr", "fourth_percent": 13, "nitrogen": 0}, "nominal_atomic_percent": {"Al": 24.17, "La": 3.9, "O": 61.01, "Y": 5.85, "Zr": 5.07}, "method": "One cell of this glass, which learned potentials quenched from the melt and DFT then relaxed. One cell's values scatter about the glass's. Springs kept the hot anions from pairing. So fast a quench leaves more disorder than a real glass has, and the composition may really crystallise or unmix. VASP then calculated the cells in r²SCAN+rVV10 at one k-point, without spin. A cell counts as relaxed if no force is over 0.15 eV/Å. A learned potential proposes how the ions follow a strain or a field, and directions in which it slides are pinned. That can leave one cell's modulus a fifth too high. The moduli are Voigt's averages, an upper bound. Neighbours are counted within 1.32 times the cation's usual distance to its three nearest anions, and their means are over the cations. The mean bond length averages each kind of bond's median. The formation energy is from the elements' crystals and molecules, whose runs had their own cutoff and k-meshes, with no correction. The electrons' responses are plain r²SCAN's. The spectrum is of independent electrons on a finer mesh, with the empty bands raised by HSE06's shift. Tauc's line is fitted where α is 30,000 to 200,000 per cm, and no gap is given where it ends well below the cells' lowest transitions. The index is at 633 nm, from ε∞ in a finite field, with that spectrum's dispersion.", "check_against_measurements": {"summary": "Against measurements on dense films and bulk glasses of oxides and oxynitrides, this method's mean error, and its root-mean-square error in a change, were: density 1% low and 5% (45 cases); Young's modulus 18% low and 21% (29 cases); index 1% high and 3% (34 cases); dielectric constant κ 3% low and 37% (76 cases); Tauc gap 13% low and 23% (31 cases, and 1 with no value). Over amorphous materials of all sorts, they were 1% high and 2% for 50 bond lengths, and 1% high and 13% for 53 coordination numbers. No formation energy or thermal conductivity was compared.", "properties": {"density": {"bar": "met", "least_change_taken_as_resolved": "12%"}, "Young's modulus": {"bar": "missed, with an error in a change of 21% (23% among films), against a bar of 11% and 64% for predicting no change", "least_change_taken_as_resolved": "26%"}, "refractive index": {"bar": "missed, with an error in a change of 4.1% among films, against a bar of 3.5% and 19% for predicting no change", "least_change_taken_as_resolved": "7%"}, "dielectric constant κ": {"bar": "missed, with an error in a change of 37% (45% among films), against a bar of 15% and 90% for predicting no change", "least_change_taken_as_resolved": "57%"}, "Tauc gap": {"bar": "missed, with an error in a change of 23%, against a bar of 9% and 39% for predicting no change", "least_change_taken_as_resolved": "26%"}, "mean bond length": {"bar": "missed, with an error in a change of 2.7% among films, against a bar of 2% and 22% for predicting no change", "least_change_taken_as_resolved": "4%"}, "mean coordination number": {"bar": "missed, with an error in a change of 13% (15% among films), against a bar of 10% and 69% for predicting no change", "least_change_taken_as_resolved": "17%"}}}, "atoms_in_the_cell": {"Al": 24, "La": 4, "O": 61, "Y": 6, "Zr": 5}, "density_g_per_cm3": 4.313, "youngs_modulus_gpa": 129.573, "mean_coordination": 5.333, "mean_bond_length_angstrom": 2.053, "formation_energy_ev_per_atom": -3.48, "static_dielectric_constant": 13.839, "refractive_index": 1.85, "tauc_gap_ev": 5.821, "bulk_modulus_gpa": 103.808, "shear_modulus_gpa": 50.146, "electronic_dielectric_constant": 3.35, "hse06_gap_between_levels_at_gamma_ev": 5.419, "failures": [], "structure_from_the_learned_potential": {"cubic_cell_side_angstrom": 10.704, "positions_angstrom": {"Al": [[10.564, 7.471, 4.108], [5.67, 4.531, 3.74], [8.378, 6.642, 2.027], [3.365, 1.435, 5.32], [0.418, 7.472, 0.912], [10.053, 1.875, 3.968], [7.731, 5.806, 10.058], [6.122, 9.823, 5.588], [4.276, 7.686, 4.679], [5.786, 2.842, 6.562], [5.9, 1.72, 3.692], [4.225, 1.433, 8.372], [3.183, 3.961, 7.001], [3.779, 9.993, 3.363], [7.283, 6.994, 4.713], [0.512, 9.804, 9.69], [0.611, 10.374, 4.496], [1.737, 6.68, 6.147], [5.189, 9.173, 8.498], [2.567, 3.204, 9.819], [9.507, 1.232, 0.045], [2.386, 9.838, 7.239], [10.429, 4.815, 8.926], [1.416, 3.59, 4.262]], "La": [[4.933, 4.513, 0.52], [0.281, 1.921, 7.348], [2.154, 0.942, 1.501], [9.65, 7.893, 7.265]], "O": [[7.229, 5.398, 3.792], [5.986, 1.971, 8.538], [6.72, 0.582, 4.849], [4.13, 1.093, 3.761], [9.731, 2.62, 1.113], [4.571, 1.522, 6.572], [3.458, 4.687, 9.512], [0.387, 0.46, 0.069], [6.009, 3.32, 2.42], [8.293, 0.044, 0.544], [7.621, 7.304, 9.161], [7.162, 8.294, 1.607], [10.693, 8.877, 5.142], [9.379, 7.511, 0.748], [2.707, 2.563, 8.071], [2.058, 8.099, 7.186], [9.18, 1.678, 9.071], [9.61, 9.259, 9.22], [9.494, 5.102, 2.097], [4.324, 5.28, 2.936], [4.427, 9.426, 5.048], [1.086, 10.466, 8.213], [6.531, 4.886, 9.167], [2.73, 6.875, 4.722], [3.863, 1.789, 10.162], [6.297, 9.133, 7.182], [4.872, 4.319, 7.013], [7.173, 2.798, 0.142], [6.529, 0.79, 2.319], [0.175, 6.467, 8.625], [1.505, 4.878, 3.112], [2.012, 10.207, 3.366], [3.853, 10.319, 8.231], [5.633, 3.137, 4.804], [7.452, 3.292, 6.76], [8.555, 2.789, 3.68], [2.677, 3.116, 5.404], [4.06, 8.131, 2.96], [0.891, 2.398, 3.044], [4.552, 7.556, 8.788], [9.668, 3.975, 7.603], [2.435, 3.274, 0.955], [10.391, 0.903, 5.451], [4.169, 10.288, 1.549], [7.977, 6.457, 6.291], [7.167, 5.669, 1.036], [2.252, 5.391, 7.185], [5.529, 6.681, 5.305], [6.042, 9.612, 10.026], [9.031, 4.682, 9.985], [1.232, 5.925, 0.669], [10.668, 3.377, 5.171], [10.014, 0.197, 3.176], [1.343, 8.491, 10.505], [8.877, 7.326, 3.596], [3.728, 6.663, 0.712], [0.846, 7.597, 2.635], [0.823, 3.685, 9.743], [2.173, 0.248, 5.863], [0.102, 6.353, 5.493], [7.053, 8.729, 4.569]], "Y": [[2.456, 6.653, 9.274], [7.98, 10.089, 3.074], [5.927, 0.976, 0.292], [8.858, 4.449, 5.506], [5.016, 8.361, 0.974], [5.949, 6.281, 7.521]], "Zr": [[2.701, 6.415, 2.523], [0.547, 4.078, 1.331], [8.058, 3.619, 1.878], [7.801, 3.133, 8.788], [8.074, 8.891, 10.446]]}}, "structure_relaxed_by_dft": {"cubic_cell_side_angstrom": 10.685, "positions_angstrom": {"Al": [[10.544, 7.46, 4.1], [5.65, 4.536, 3.747], [8.343, 6.637, 2.036], [3.354, 1.437, 5.299], [0.406, 7.458, 0.902], [10.038, 1.872, 3.973], [7.718, 5.804, 10.045], [6.115, 9.824, 5.587], [4.268, 7.673, 4.674], [5.785, 2.818, 6.561], [5.904, 1.731, 3.693], [4.217, 1.425, 8.354], [3.176, 3.948, 6.994], [3.789, 9.974, 3.354], [7.27, 6.99, 4.704], [0.514, 9.781, 9.66], [0.63, 10.357, 4.505], [1.728, 6.662, 6.132], [5.185, 9.153, 8.483], [2.559, 3.187, 9.805], [9.498, 1.226, 0.052], [2.386, 9.814, 7.209], [10.416, 4.815, 8.915], [1.414, 3.597, 4.257]], "La": [[4.927, 4.487, 0.512], [0.272, 1.912, 7.341], [2.146, 0.926, 1.514], [9.618, 7.883, 7.253]], "O": [[7.216, 5.406, 3.76], [5.976, 1.979, 8.492], [6.717, 0.603, 4.865], [4.129, 1.098, 3.746], [9.705, 2.613, 1.114], [4.548, 1.518, 6.556], [3.45, 4.668, 9.482], [0.4, 0.464, 0.049], [5.995, 3.308, 2.429], [8.285, 0.043, 0.557], [7.608, 7.296, 9.141], [7.148, 8.276, 1.615], [10.684, 8.857, 5.146], [9.351, 7.496, 0.749], [2.692, 2.547, 8.058], [2.085, 8.076, 7.162], [9.159, 1.673, 9.066], [9.59, 9.244, 9.206], [9.47, 5.101, 2.092], [4.31, 5.269, 2.919], [4.422, 9.414, 5.046], [1.076, 10.429, 8.173], [6.526, 4.876, 9.154], [2.72, 6.863, 4.704], [3.866, 1.795, 10.144], [6.303, 9.137, 7.176], [4.865, 4.298, 7.008], [7.138, 2.804, 0.143], [6.531, 0.786, 2.33], [0.175, 6.468, 8.609], [1.491, 4.877, 3.099], [2.022, 10.174, 3.365], [3.84, 10.294, 8.219], [5.631, 3.141, 4.807], [7.447, 3.298, 6.744], [8.533, 2.775, 3.671], [2.677, 3.117, 5.391], [4.067, 8.12, 2.956], [0.897, 2.395, 3.044], [4.556, 7.535, 8.771], [9.656, 3.978, 7.592], [2.427, 3.267, 0.954], [10.351, 0.887, 5.456], [4.168, 10.272, 1.543], [7.959, 6.451, 6.283], [7.139, 5.669, 1.031], [2.233, 5.369, 7.166], [5.515, 6.647, 5.279], [6.03, 9.595, 10.006], [9.024, 4.684, 9.981], [1.218, 5.917, 0.652], [10.649, 3.354, 5.159], [10.025, 0.199, 3.167], [1.344, 8.481, 10.489], [8.857, 7.326, 3.601], [3.711, 6.649, 0.697], [0.833, 7.586, 2.625], [0.818, 3.673, 9.725], [2.158, 0.249, 5.838], [0.098, 6.324, 5.47], [7.028, 8.723, 4.561]], "Y": [[2.46, 6.638, 9.26], [7.987, 10.074, 3.076], [5.917, 0.966, 0.311], [8.854, 4.454, 5.498], [5.008, 8.334, 0.961], [5.933, 6.248, 7.507]], "Zr": [[2.691, 6.409, 2.512], [0.537, 4.072, 1.321], [8.036, 3.617, 1.881], [7.788, 3.133, 8.768], [8.054, 8.877, 10.434]]}}, "run_times": ["melt and quench on the learned potential PET-MAD-S 1.6 (with VASP's single points, to correct its pressure), 6 runs (100 atoms): 6,760 to 9,175 s each on 4 vCPUs (AMD EPYC).", "r²SCAN+rVV10 relaxation in VASP, 6 runs (100 atoms): 379 to 1,746 s each on 16 vCPUs (AMD EPYC).", "r²SCAN response to a field in VASP, 4 runs (100 atoms): 1,462 to 3,194 s each on 16 vCPUs (AMD EPYC, Intel Xeon).", "r²SCAN+rVV10 force constants in VASP, 4 runs (100 atoms): 555 to 935 s each on 16 vCPUs (AMD EPYC, Intel Xeon).", "r²SCAN+rVV10 elastic constants in VASP, 6 runs (100 atoms): 834 to 1,711 s each on 16 vCPUs (AMD EPYC, Intel Xeon).", "HSE06 levels in VASP, 4 runs (100 atoms): 173 to 930 s each on 16 vCPUs (AMD EPYC, Intel Xeon).", "r²SCAN optical spectrum in VASP, 4 runs (100 atoms): 889 to 1,242 s each on 16 vCPUs (AMD EPYC)."]}